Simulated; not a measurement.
{"material": "amorphous SrO on Si", "family": "amorphous insulators on silicon, germanium and other cubic channels", "design": {"channel": "Si", "host": "Sr", "guest": null, "share": 0.1, "nitrogen": 0}, "what": "one periodic stack of amorphous SrO and Si(001), with two interfaces", "formula": "Sr55O71Si88", "method": "A stack is periodic, with two abrupt interfaces on Si(001), and has no native oxide, interlayer, hydrogen or fixed charge. The insulator has just enough extra anions to take the electrons of the faces' cut bonds. The insulator was melted and quenched between the faces by the learned potential PET-MAD, with every mass set to 25 u, under restraints that keep the channel whole, its back bonds free of anions, the anions apart and the film unpolarised. Then r²SCAN relaxed it for up to about eight steps at one k-point, with the channel's inner planes held, and lined up the two sides by the potentials at their atoms. The insulator's edges are medians over 6 cells of the glass alone, which PET-MAD quenched and r²SCAN relaxed. They are from PBE0 with 1/ε∞ of exact exchange, in one snapshot of PET-MAD's zero-point and 300 K vibrations. The channel's edges are HSE06's at r²SCAN's lattice, with the valence edge raised as spin–orbit coupling raises r²SCAN's. The code is our DFT code, but for the channel's lattice and spin–orbit shift and the glass's ε∞, which are VASP's.", "check_against_measurements": {"summary": "This method failed its check, against internal photoemission from one group on 12 channels and photoemission from seven groups on silicon. Between channels, a change in the insulator's conduction edge over the channel's valence edge was 0.68 eV off (root mean square), where 0.5 was allowed and predicting no change gives 0.70. A change of insulator was 0.69 eV off for electrons, against 0.64, and 0.87 for holes, against 0.92. Without silica, both were about twice as far off as predicting no change. Against internal photoemission, the conduction edges of insulators other than silica lay 0.5 eV too low on silicon, on average, and 0.5 eV too high on germanium. Barriers for holes were 0.7 eV too high on average, and Al₂O₃'s and HfO₂'s on silicon 0.9 to 2.3 eV too high. Nine of the alloy channels weren't compared, SiGe among them. The channel's gap, which the barrier for electrons subtracts, is unchecked, as are the density, the permittivity and the bonds.", "properties": {}}, "caveats": ["The potential feels no long-range field, and it sets where the ions near the interface end up, and so the interface's dipole. Melting eight pairs again in r²SCAN moved their mean barriers by up to 0.7 eV, and the standard errors leave that out.", "A stack has a gap if r²SCAN gives it over 0.3 eV at its one k-point. The others are averaged in, and the mean is unsound if they are the majority.", "By our own rule, a cell is partly crystallised if its cations' strongest Bragg peak is over half a perfect crystal's. Glassy ones have 0.15 to 0.4 of it, and some lie between.", "The hybrid's gaps of these glasses can miss those of real films by about 2 eV either way. Silica's is 9.9 eV against a measured 8.9 (Afanas'ev and Stesmans, 2000)."], "this_stack": {"electron_barrier_ev": 0.972, "hole_barrier_ev": 2.036, "r2scan_gap_at_one_k_point_ev": 1.192}, "mean_of_all_stacks": {"electron_barrier_ev": 0.735, "hole_barrier_ev": 2.273, "percent_with_a_gap": 80.0}, "partly_crystallised": false, "strongest_bragg_peak_of_the_cations": 0.309, "mean_atom_of_the_channel_faces": {"bonds_to_insulator_anions": 2.0, "bonds_to_insulator_cations": 0.0, "bonds_along_the_face": 0.0, "share_with_under_four_bonds": 0.0}, "largest_force_left_ev_angstrom": 0.1, "quench_ps": 13.8, "structure_from_learned_potential": {"lattice_angstrom": [[10.88, 0.0, 0.0], [0.0, 10.88, 0.0], [0.0, 0.0, 36.902]], "sites_fractional": [["Si", 0.9789, 0.9826, 0.3718], ["Si", 0.2705, 0.2762, 0.3673], ["Si", 0.0231, 0.5323, 0.3706], ["Si", 0.235, 0.7386, 0.3672], ["Si", 0.5184, 0.0268, 0.3682], ["Si", 0.7356, 0.2327, 0.3676], ["Si", 0.4796, 0.4873, 0.3707], ["Si", 0.7764, 0.7685, 0.3684], ["Si", 0.1239, 0.3831, 0.333], ["Si", 0.3754, 0.1302, 0.3313], ["Si", 0.122, 0.88, 0.3328], ["Si", 0.3755, 0.6262, 0.3318], ["Si", 0.6268, 0.3816, 0.3336], ["Si", 0.8775, 0.1234, 0.3323], ["Si", 0.6264, 0.8763, 0.3335], ["Si", 0.8828, 0.631, 0.3312], ["Si", 0.0018, 0.2519, 0.296], ["Si", 0.2501, 0.0016, 0.2956], ["Si", 0.0039, 0.7546, 0.2941], ["Si", 0.2507, 0.5016, 0.2946], ["Si", 0.5037, 0.2546, 0.295], ["Si", 0.7505, 0.0003, 0.2951], ["Si", 0.5022, 0.7516, 0.2957], ["Si", 0.753, 0.5031, 0.2959], ["Si", 0.125, 0.125, 0.258], ["Si", 0.375, 0.375, 0.258], ["Si", 0.125, 0.625, 0.258], ["Si", 0.375, 0.875, 0.258], ["Si", 0.625, 0.125, 0.258], ["Si", 0.875, 0.375, 0.258], ["Si", 0.625, 0.625, 0.258], ["Si", 0.875, 0.875, 0.258], ["Si", 0.0, 0.0, 0.2211], ["Si", 0.25, 0.25, 0.2211], ["Si", 0.0, 0.5, 0.2211], ["Si", 0.25, 0.75, 0.2211], ["Si", 0.5, 0.0, 0.2211], ["Si", 0.75, 0.25, 0.2211], ["Si", 0.5, 0.5, 0.2211], ["Si", 0.75, 0.75, 0.2211], ["Si", 0.125, 0.375, 0.1843], ["Si", 0.375, 0.125, 0.1843], ["Si", 0.125, 0.875, 0.1843], ["Si", 0.375, 0.625, 0.1843], ["Si", 0.625, 0.375, 0.1843], ["Si", 0.875, 0.125, 0.1843], ["Si", 0.625, 0.875, 0.1843], ["Si", 0.875, 0.625, 0.1843], ["Si", 0.0, 0.25, 0.1474], ["Si", 0.25, 0.0, 0.1474], ["Si", 0.0, 0.75, 0.1474], ["Si", 0.25, 0.5, 0.1474], ["Si", 0.5, 0.25, 0.1474], ["Si", 0.75, 0.0, 0.1474], ["Si", 0.5, 0.75, 0.1474], ["Si", 0.75, 0.5, 0.1474], ["Si", 0.125, 0.125, 0.1106], ["Si", 0.375, 0.375, 0.1106], ["Si", 0.125, 0.625, 0.1106], ["Si", 0.375, 0.875, 0.1106], ["Si", 0.625, 0.125, 0.1106], ["Si", 0.875, 0.375, 0.1106], ["Si", 0.625, 0.625, 0.1106], ["Si", 0.875, 0.875, 0.1106], ["Si", 0.0013, 0.9982, 0.0744], ["Si", 0.2478, 0.2524, 0.0743], ["Si", 0.0, 0.4983, 0.0725], ["Si", 0.2522, 0.7482, 0.0731], ["Si", 0.5001, 0.9997, 0.0727], ["Si", 0.7496, 0.251, 0.0727], ["Si", 0.5014, 0.499, 0.0739], ["Si", 0.7484, 0.7501, 0.0732], ["Si", 0.1235, 0.3704, 0.0351], ["Si", 0.3729, 0.1301, 0.0377], ["Si", 0.1237, 0.8711, 0.037], ["Si", 0.3787, 0.6226, 0.0364], ["Si", 0.6223, 0.375, 0.0354], ["Si", 0.8787, 0.1241, 0.0374], ["Si", 0.6207, 0.8708, 0.0347], ["Si", 0.8719, 0.6218, 0.036], ["Si", 0.0206, 0.2211, 0.9977], ["Si", 0.2323, 0.0175, 0.0031], ["Si", 0.9799, 0.7642, 0.9999], ["Si", 0.2691, 0.4813, 0.0006], ["Si", 0.4754, 0.2712, 0.9988], ["Si", 0.7728, 0.9797, 0.0021], ["Si", 0.5169, 0.7226, 0.9961], ["Si", 0.7279, 0.5179, 0.9984], ["Sr", 0.1881, 0.4455, 0.6097], ["O", 0.2719, 0.9048, 0.6439], ["Sr", 0.5134, 0.9888, 0.9476], ["O", 0.7037, 0.5157, 0.647], ["O", 0.2236, 0.2289, 0.4063], ["O", 0.7337, 0.6552, 0.7295], ["Sr", 0.9745, 0.1983, 0.5937], ["Sr", 0.6803, 0.3077, 0.6734], ["O", 0.0769, 0.7497, 0.485], ["O", 0.7374, 0.0293, 0.9622], ["O", 0.1235, 0.9107, 0.8992], ["O", 0.1148, 0.0357, 0.5691], ["O", 0.6805, 0.8871, 0.4683], ["O", 0.9206, 0.7711, 0.642], ["O", 0.4071, 0.7171, 0.4854], ["Sr", 0.2448, 0.6795, 0.6921], ["O", 0.9525, 0.0674, 0.7161], ["O", 0.2948, 0.7952, 0.4036], ["Sr", 0.5195, 0.7734, 0.4274], ["O", 0.2193, 0.5374, 0.963], ["O", 0.9669, 0.266, 0.9594], ["Sr", 0.4132, 0.5805, 0.8328], ["O", 0.5299, 0.3966, 0.7179], ["O", 0.778, 0.949, 0.7888], ["O", 0.4549, 0.796, 0.7187], ["Sr", 0.1785, 0.1734, 0.8171], ["O", 0.4445, 0.9909, 0.5674], ["Sr", 0.3453, 0.5626, 0.5338], ["Sr", 0.3497, 0.3177, 0.6822], ["Sr", 0.9876, 0.262, 0.6857], ["O", 0.4202, 0.0323, 0.8933], ["Sr", 0.0027, 0.5277, 0.5096], ["Sr", 0.4915, 0.213, 0.8595], ["O", 0.4839, 0.7851, 0.8166], ["Sr", 0.0134, 0.7226, 0.8618], ["Sr", 0.1544, 0.0108, 0.6947], ["O", 0.6289, 0.1278, 0.3769], ["O", 0.0296, 0.0377, 0.4092], ["Sr", 0.0964, 0.8418, 0.6054], ["O", 0.5185, 0.5355, 0.4103], ["O", 0.0978, 0.4986, 0.698], ["O", 0.6445, 0.2606, 0.5643], ["Sr", 0.1489, 0.2653, 0.5198], ["Sr", 0.4226, 0.7926, 0.6007], ["O", 0.6469, 0.2937, 0.8003], ["O", 0.8064, 0.8076, 0.8836], ["O", 0.5517, 0.6307, 0.5688], ["O", 0.2349, 0.719, 0.5688], ["O", 0.2546, 0.2931, 0.8821], ["O", 0.8765, 0.8745, 0.3834], ["O", 0.7787, 0.468, 0.96], ["Sr", 0.6995, 0.4548, 0.7586], ["O", 0.9805, 0.2938, 0.8084], ["O", 0.0325, 0.3954, 0.5646], ["O", 0.2702, 0.3901, 0.7955], ["O", 0.9203, 0.5108, 0.8853], ["Sr", 0.6309, 0.0838, 0.6035], ["O", 0.8787, 0.8752, 0.9918], ["Sr", 0.7317, 0.6947, 0.6114], ["Sr", 0.8735, 0.7865, 0.4558], ["Sr", 0.5493, 0.6067, 0.6891], ["Sr", 0.0018, 0.2679, 0.4274], ["O", 0.6238, 0.8706, 0.6385], ["O", 0.1496, 0.2438, 0.6397], ["Sr", 0.3668, 0.4499, 0.9159], ["O", 0.018, 0.7221, 0.9594], ["O", 0.1566, 0.8317, 0.7277], ["Sr", 0.0795, 0.4619, 0.7646], ["Sr", 0.845, 0.1554, 0.7693], ["Sr", 0.2952, 0.1143, 0.6045], ["O", 0.7313, 0.7019, 0.405], ["O", 0.5256, 0.2165, 0.9613], ["O", 0.1275, 0.1171, 0.9867], ["O", 0.9647, 0.4862, 0.4082], ["O", 0.3786, 0.3762, 0.3798], ["O", 0.8348, 0.3555, 0.7205], ["O", 0.3733, 0.378, 0.9864], ["O", 0.3727, 0.5267, 0.6481], ["O", 0.826, 0.1456, 0.6412], ["O", 0.1509, 0.9523, 0.807], ["Sr", 0.655, 0.094, 0.4456], ["O", 0.784, 0.2693, 0.4075], ["Sr", 0.1215, 0.4477, 0.8495], ["Sr", 0.5268, 0.421, 0.6004], ["O", 0.4749, 0.9934, 0.409], ["Sr", 0.3281, 0.9238, 0.7653], ["Sr", 0.2225, 0.1058, 0.9177], ["O", 0.7825, 0.588, 0.4881], ["Sr", 0.825, 0.9454, 0.6725], ["O", 0.3374, 0.3405, 0.5658], ["Sr", 0.2316, 0.8865, 0.5228], ["Sr", 0.2382, 0.759, 0.9369], ["Sr", 0.8885, 0.5858, 0.6872], ["Sr", 0.7446, 0.3559, 0.5149], ["O", 0.3916, 0.0948, 0.8117], ["Sr", 0.253, 0.0185, 0.4276], ["O", 0.9455, 0.3123, 0.4872], ["O", 0.038, 0.6307, 0.8042], ["Sr", 0.3208, 0.9049, 0.8501], ["O", 0.4641, 0.7655, 0.9577], ["Sr", 0.6852, 0.9526, 0.8477], ["Sr", 0.7984, 0.3347, 0.8473], ["O", 0.7177, 0.1605, 0.8809], ["Sr", 0.4653, 0.1792, 0.5291], ["Sr", 0.442, 0.257, 0.7685], ["Sr", 0.6267, 0.8048, 0.7645], ["Sr", 0.4585, 0.9712, 0.6784], ["Sr", 0.7157, 0.6084, 0.9044], ["O", 0.2969, 0.9657, 0.9673], ["Sr", 0.0033, 0.8403, 0.7734], ["Sr", 0.6114, 0.7335, 0.5123], ["O", 0.5785, 0.2723, 0.4767], ["O", 0.5514, 0.482, 0.8782], ["Sr", 0.9996, 0.4903, 0.9452], ["O", 0.2923, 0.1287, 0.4835], ["O", 0.628, 0.6244, 0.9858], ["O", 0.2532, 0.617, 0.8795], ["O", 0.3367, 0.1109, 0.7201], ["Sr", 0.2232, 0.644, 0.4506], ["Sr", 0.7416, 0.2421, 0.941], ["Sr", 0.7408, 0.4889, 0.4288], ["Sr", 0.9182, 0.9251, 0.925], ["O", 0.1342, 0.6321, 0.3821], ["O", 0.2264, 0.4529, 0.4855], ["O", 0.494, 0.1957, 0.644], ["Sr", 0.3765, 0.3288, 0.451]]}, "structure_after_r2scan": {"lattice_angstrom": [[10.88, 0.0, 0.0], [0.0, 10.88, 0.0], [0.0, 0.0, 36.902]], "sites_fractional": [["Si", 0.9778, 0.9821, 0.3712], ["Si", 0.2694, 0.2755, 0.367], ["Si", 0.0225, 0.5318, 0.3702], ["Si", 0.2338, 0.738, 0.3666], ["Si", 0.5173, 0.0269, 0.3679], ["Si", 0.7343, 0.2321, 0.3672], ["Si", 0.4782, 0.4863, 0.37], ["Si", 0.7751, 0.7684, 0.3676], ["Si", 0.1229, 0.3823, 0.3328], ["Si", 0.3741, 0.1297, 0.3311], ["Si", 0.1214, 0.8799, 0.3326], ["Si", 0.3744, 0.6258, 0.3315], ["Si", 0.626, 0.3813, 0.3334], ["Si", 0.8764, 0.1235, 0.3321], ["Si", 0.6244, 0.8762, 0.3333], ["Si", 0.8817, 0.6304, 0.3309], ["Si", 0.0013, 0.2513, 0.2957], ["Si", 0.2497, 0.001, 0.2953], ["Si", 0.0034, 0.7539, 0.2939], ["Si", 0.2501, 0.5007, 0.2945], ["Si", 0.5031, 0.2538, 0.2949], ["Si", 0.7498, 0.9996, 0.295], ["Si", 0.5013, 0.7508, 0.2954], ["Si", 0.7525, 0.5024, 0.2955], ["Si", 0.125, 0.125, 0.258], ["Si", 0.375, 0.375, 0.258], ["Si", 0.125, 0.625, 0.258], ["Si", 0.375, 0.875, 0.258], ["Si", 0.625, 0.125, 0.258], ["Si", 0.875, 0.375, 0.258], ["Si", 0.625, 0.625, 0.258], ["Si", 0.875, 0.875, 0.258], ["Si", 0.0, 0.0, 0.2211], ["Si", 0.25, 0.25, 0.2211], ["Si", 0.0, 0.5, 0.2211], ["Si", 0.25, 0.75, 0.2211], ["Si", 0.5, 0.0, 0.2211], ["Si", 0.75, 0.25, 0.2211], ["Si", 0.5, 0.5, 0.2211], ["Si", 0.75, 0.75, 0.2211], ["Si", 0.125, 0.375, 0.1843], ["Si", 0.375, 0.125, 0.1843], ["Si", 0.125, 0.875, 0.1843], ["Si", 0.375, 0.625, 0.1843], ["Si", 0.625, 0.375, 0.1843], ["Si", 0.875, 0.125, 0.1843], ["Si", 0.625, 0.875, 0.1843], ["Si", 0.875, 0.625, 0.1843], ["Si", 0.0, 0.25, 0.1474], ["Si", 0.25, 0.0, 0.1474], ["Si", 0.0, 0.75, 0.1474], ["Si", 0.25, 0.5, 0.1474], ["Si", 0.5, 0.25, 0.1474], ["Si", 0.75, 0.0, 0.1474], ["Si", 0.5, 0.75, 0.1474], ["Si", 0.75, 0.5, 0.1474], ["Si", 0.125, 0.125, 0.1106], ["Si", 0.375, 0.375, 0.1106], ["Si", 0.125, 0.625, 0.1106], ["Si", 0.375, 0.875, 0.1106], ["Si", 0.625, 0.125, 0.1106], ["Si", 0.875, 0.375, 0.1106], ["Si", 0.625, 0.625, 0.1106], ["Si", 0.875, 0.875, 0.1106], ["Si", 0.0014, 0.9976, 0.0745], ["Si", 0.2487, 0.2513, 0.0744], ["Si", 0.0005, 0.4973, 0.0728], ["Si", 0.2523, 0.7477, 0.0734], ["Si", 0.5002, 0.9993, 0.0729], ["Si", 0.7501, 0.2502, 0.0729], ["Si", 0.5014, 0.4985, 0.0739], ["Si", 0.7487, 0.7492, 0.0732], ["Si", 0.1229, 0.3688, 0.0355], ["Si", 0.373, 0.128, 0.0379], ["Si", 0.1232, 0.8693, 0.0374], ["Si", 0.3766, 0.6213, 0.0366], ["Si", 0.6221, 0.3727, 0.0357], ["Si", 0.8776, 0.1226, 0.0376], ["Si", 0.6195, 0.8698, 0.035], ["Si", 0.8713, 0.6187, 0.0363], ["Si", 0.0201, 0.2194, 0.9984], ["Si", 0.2312, 0.0157, 0.0036], ["Si", 0.9788, 0.7619, 0.0008], ["Si", 0.2687, 0.4783, 0.001], ["Si", 0.4753, 0.2691, 0.9991], ["Si", 0.7723, 0.9775, 0.0025], ["Si", 0.5157, 0.7209, 0.9969], ["Si", 0.7263, 0.5159, 0.9985], ["Sr", 0.1878, 0.4461, 0.6088], ["O", 0.271, 0.9145, 0.6427], ["Sr", 0.5122, 0.9857, 0.9484], ["O", 0.6986, 0.5214, 0.6468], ["O", 0.223, 0.2277, 0.4061], ["O", 0.7296, 0.6496, 0.7301], ["Sr", 0.9716, 0.2056, 0.593], ["Sr", 0.679, 0.3112, 0.6721], ["O", 0.0772, 0.7539, 0.4839], ["O", 0.7368, 0.0262, 0.9625], ["O", 0.1228, 0.9026, 0.8995], ["O", 0.112, 0.0429, 0.5681], ["O", 0.6836, 0.886, 0.4679], ["O", 0.9201, 0.7758, 0.6413], ["O", 0.4133, 0.7081, 0.483], ["Sr", 0.238, 0.6707, 0.691], ["O", 0.9524, 0.0697, 0.7151], ["O", 0.2942, 0.795, 0.403], ["Sr", 0.5195, 0.7719, 0.4263], ["O", 0.2172, 0.5333, 0.9633], ["O", 0.9656, 0.2653, 0.9602], ["Sr", 0.3999, 0.5689, 0.8308], ["O", 0.5277, 0.3948, 0.718], ["O", 0.7823, 0.9422, 0.789], ["O", 0.458, 0.7984, 0.7181], ["Sr", 0.1791, 0.1638, 0.8158], ["O", 0.4442, 0.0044, 0.5678], ["Sr", 0.3413, 0.5713, 0.533], ["Sr", 0.3488, 0.3184, 0.6825], ["Sr", 0.9899, 0.2657, 0.6856], ["O", 0.4175, 0.0265, 0.894], ["Sr", 0.001, 0.527, 0.5076], ["Sr", 0.4875, 0.2061, 0.8603], ["O", 0.4699, 0.7748, 0.8135], ["Sr", 0.0208, 0.7164, 0.8621], ["Sr", 0.1534, 0.0052, 0.6957], ["O", 0.6274, 0.128, 0.3768], ["O", 0.028, 0.0355, 0.409], ["Sr", 0.0969, 0.8485, 0.6047], ["O", 0.5182, 0.5347, 0.4095], ["O", 0.0958, 0.4948, 0.6988], ["O", 0.6402, 0.2699, 0.5641], ["Sr", 0.1456, 0.2673, 0.5193], ["Sr", 0.4245, 0.8068, 0.5982], ["O", 0.6555, 0.2777, 0.7978], ["O", 0.8081, 0.7987, 0.8836], ["O", 0.5516, 0.6385, 0.5685], ["O", 0.2378, 0.7346, 0.567], ["O", 0.2535, 0.2841, 0.8818], ["O", 0.8753, 0.8741, 0.3826], ["O", 0.7754, 0.4665, 0.9599], ["Sr", 0.6966, 0.4498, 0.7584], ["O", 0.9825, 0.2868, 0.8079], ["O", 0.0316, 0.4017, 0.5638], ["O", 0.2729, 0.3878, 0.7967], ["O", 0.9163, 0.4982, 0.8851], ["Sr", 0.6287, 0.0911, 0.6029], ["O", 0.8773, 0.8721, 0.9926], ["Sr", 0.7303, 0.7005, 0.6114], ["Sr", 0.8761, 0.7892, 0.4538], ["Sr", 0.5455, 0.6062, 0.6894], ["Sr", 0.0007, 0.2663, 0.4268], ["O", 0.6247, 0.8816, 0.6372], ["O", 0.1448, 0.2488, 0.6379], ["Sr", 0.3628, 0.4448, 0.9152], ["O", 0.0175, 0.7195, 0.9604], ["O", 0.1554, 0.8236, 0.7281], ["Sr", 0.08, 0.4571, 0.7652], ["Sr", 0.8428, 0.1494, 0.7689], ["Sr", 0.2924, 0.1193, 0.605], ["O", 0.7312, 0.7015, 0.4044], ["O", 0.5263, 0.2144, 0.9615], ["O", 0.1267, 0.1156, 0.9873], ["O", 0.9644, 0.4847, 0.4078], ["O", 0.3768, 0.3762, 0.3796], ["O", 0.833, 0.3626, 0.7181], ["O", 0.3731, 0.3756, 0.9868], ["O", 0.3691, 0.5243, 0.6491], ["O", 0.8243, 0.1535, 0.6406], ["O", 0.1506, 0.9426, 0.8079], ["Sr", 0.6536, 0.0925, 0.4455], ["O", 0.7831, 0.2686, 0.4072], ["Sr", 0.1152, 0.4354, 0.8504], ["Sr", 0.5249, 0.4294, 0.5997], ["O", 0.4743, 0.9929, 0.4088], ["Sr", 0.3278, 0.911, 0.7655], ["Sr", 0.2199, 0.0985, 0.9177], ["O", 0.7821, 0.5842, 0.4871], ["Sr", 0.8249, 0.9521, 0.6709], ["O", 0.3359, 0.3483, 0.5652], ["Sr", 0.2216, 0.9032, 0.5216], ["Sr", 0.2373, 0.7543, 0.9379], ["Sr", 0.8841, 0.584, 0.6878], ["Sr", 0.742, 0.3564, 0.5135], ["O", 0.3909, 0.0882, 0.8118], ["Sr", 0.2509, 0.0168, 0.4271], ["O", 0.9449, 0.3126, 0.4868], ["O", 0.0382, 0.624, 0.8046], ["Sr", 0.3207, 0.8983, 0.8503], ["O", 0.4625, 0.7631, 0.9583], ["Sr", 0.6943, 0.9514, 0.8484], ["Sr", 0.7982, 0.3238, 0.8465], ["O", 0.7178, 0.1531, 0.8809], ["Sr", 0.4599, 0.187, 0.5292], ["Sr", 0.4425, 0.2493, 0.7685], ["Sr", 0.6255, 0.8001, 0.765], ["Sr", 0.4579, 0.974, 0.6782], ["Sr", 0.7151, 0.5985, 0.9018], ["O", 0.295, 0.963, 0.9677], ["Sr", 0.0017, 0.831, 0.7743], ["Sr", 0.6159, 0.726, 0.5104], ["O", 0.5747, 0.2708, 0.4763], ["O", 0.5445, 0.4719, 0.8763], ["Sr", 0.9969, 0.4876, 0.9456], ["O", 0.2849, 0.1233, 0.4844], ["O", 0.6263, 0.6226, 0.9871], ["O", 0.2431, 0.6072, 0.8799], ["O", 0.334, 0.1098, 0.7208], ["Sr", 0.2238, 0.6454, 0.45], ["Sr", 0.7416, 0.2388, 0.9409], ["Sr", 0.7402, 0.4884, 0.4274], ["Sr", 0.9178, 0.9162, 0.9255], ["O", 0.1328, 0.6323, 0.3818], ["O", 0.2245, 0.4542, 0.4849], ["O", 0.491, 0.1984, 0.6443], ["Sr", 0.375, 0.3306, 0.4503]]}, "definitions": "The barrier for holes is the channel's valence edge less the insulator's, and that for electrons is the insulator's conduction edge less the channel's. By our own rule, the glass's valence edge passes over one filled level for every 20 anions, which in oxides usually puts it 0.2 to 0.7 eV under the highest, and with nitrogen can put it further. Its conduction edge passes over up to as many empty levels that are spread over fewer than ten atoms.", "run_times": ["r²SCAN and HSE06 on the channel's crystal in our DFT code (8 atoms): 26 s on 16 vCPUs (Intel Xeon).", "melt, quench and vibrations of the glass with PET-MAD, 6 runs (100 atoms): 852 to 1,405 s each on 4 vCPUs (AMD EPYC, Intel Xeon).", "r²SCAN relaxation of the glass in our DFT code, 6 runs (100 atoms): 129 to 1,080 s each on 16 vCPUs (AMD EPYC, Intel Xeon).", "levels of the glass in our DFT code, once with HSE06 and twice with dielectric-dependent PBE0, 6 runs (100 atoms): 289 to 394 s each on 16 vCPUs (AMD EPYC, Intel Xeon).", "melt and quench of the insulator on the channel with PET-MAD, 10 runs (214 atoms): 529 to 1,007 s each on 16 vCPUs (Intel Xeon).", "r²SCAN relaxation of the stack in our DFT code, 10 runs (214 atoms): 139 to 491 s each on 16 vCPUs (AMD EPYC, Intel Xeon)."]}